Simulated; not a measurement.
{"material": "BaTiO₃/KNbO₃ on KNbO₃(001)", "family": "junctions of perovskite oxides", "design": {"substrate": "KNbO3", "face": "001", "first": "BaTiO3", "second": "KNbO3"}, "junction": "BaTiO₃/KNbO₃ on KNbO₃(001)", "structure": "perovskite", "substrate": "KNbO₃", "face": "(001)", "method": {"program": "dft", "version": "0.2.0 for most permittivities and relaxations of superlattices", "settings": "PAW at 520 eV. Each layer is relaxed in r²SCAN as a strained bulk crystal. Its band edges are those of a dielectric-dependent hybrid, which is PBE0 with its share of exact exchange set once to the inverse of the layer's electronic permittivity in r²SCAN. r²SCAN adds the shifts from a finer k-mesh and from spin–orbit coupling. The potentials at the atoms of an r²SCAN superlattice line up the two layers, whose middles are held while the interfaces relax, and the barriers are the mean of its two interfaces'."}, "check_against_measurements": {"summary": "The barrier for holes was compared with five measured junctions (Schafranek et al., 2011; Treske et al., 2015; Baniecki et al., 2017; Kim et al., 2019; Hoffmann et al., 2026), which are too few for a verdict. Two of the five are photoemission values that their authors think 0.3 and 0.4 eV too small, and two more junctions were left out since laboratories disagree. Its mean error was 0.58 eV in a value, more than the measured values' mean size of 0.34 eV, and 0.43 eV in a change between two junctions, which beats predicting no change (0.73 eV) only through one of the five. Two barriers calculated as 1.1 eV were measured as 0.16 and 0.30 eV, and one calculated as −0.54 eV as 0.15 eV. HSE06, which hadn't been chosen beforehand, did better on the same five, with 0.37 eV in a value and 0.16 eV in a change. The barrier for electrons did worse than predicting no change, with a mean error of 1.2 eV on six junctions, whose values were derived from valence offsets and gaps, or from tunnelling fits that their authors call underestimates (Kim et al., 2017 and 2019; Cho et al., 2021). Alloys and the gaps are unchecked.", "properties": {"barrier for holes": {"bar": "missed, with too few cases, an error in a change of 0.43 eV, against a bar of 0.35 and 0.73 for predicting no change, and an error in a value of 0.58 eV, against a bar of 0.17", "least_change_taken_as_resolved": "0.75 eV"}}, "failed": {"barrier for electrons": "an error in a change of 0.83 eV, against a bar of 0.13 and 0.27 for predicting no change"}}, "warnings": "An alloy is one small ordered cell, the interfaces are undoped, and the atoms don't vibrate. Whether a layer could be grown, or would relax its strain, separate or take another structure, is untested. Each bulk layer keeps a centre of inversion, so a ferroelectric is calculated unpolarised. The superlattice's free planes can polarise. In five junctions with a titanate, barring their moves in the plane changed the r²SCAN line-up by up to 0.05 eV. Relaxed in the DFT code's r²SCAN, eleven alloys' lattice constants lay from 0.1% below to 0.8% above the interpolated ones, so an alloy's strains can be out by that much. Two B cations in equal amounts are in rock-salt order, whose gap may be far from a random alloy's. The layers share an AO plane at one interface and a BO₂ plane at the other, and the barriers are the mean of the two. Those planes leave no charge even where the cations' valences differ, so any electron gas is left out.", "definitions": "The barrier for electrons is the second layer's conduction edge less the first's, and that for holes is the first's valence edge less the second's. Of the four methods, the last is the result, and the only one that the check against measurements speaks of. The substrate only sets the lattice in the plane. Strain is positive under tension, against a lattice that in an alloy is interpolated linearly between calculated ones.", "barriers_from_the_first_layer_into_the_second_eV": {"r²SCAN": {"electrons": -0.329, "holes": 0.107}, "HSE06": {"electrons": -0.487, "holes": 0.097}, "dielectric-dependent hybrid": {"electrons": -0.409, "holes": 0.143}, "that hybrid with spin–orbit coupling": {"electrons": -0.438, "holes": 0.143}}, "calculated_alignment": "staggered (type II)", "layers": [{"material": "BaTiO₃", "is_an_ordered_model_of_an_alloy": false, "strains_along_the_cell_vectors_in_the_plane_percent": [0.05, 0.05], "principal_strains_in_the_plane_percent": [0.05, 0.05], "strain_along_the_growth_percent": -0.04, "mean_bonds_A": {"Ti–O": 1.998}, "mean_B_O_B_angles_degrees": {"in the plane": 180.0, "across the plane": 180.0}, "electronic_permittivity_r2scan": 6.04, "share_of_exact_exchange": 0.165, "orbitals_of_the_edges_r2scan": {"valence": {"O 2p": 1.0}, "conduction": {"Ti 3d": 1.0}}, "gap_eV": {"r²SCAN": 2.169, "HSE06": 3.218, "dielectric-dependent hybrid": 3.2, "that hybrid with spin–orbit coupling": 3.184}, "structure_before_relaxing_A": {"symbols": ["O", "O", "O", "O", "O", "O", "O", "O", "O", "O", "O", "O", "Ti", "Ti", "Ti", "Ti", "Ba", "Ba", "Ba", "Ba"], "cell": [[5.652, 0.0, 0.0], [0.0, 5.652, 0.0], [0.0, 0.0, 7.985456]], "positions": [[1.2717, 1.5543, -0.199659], [4.0977, 1.2717, 0.199659], [1.5543, 4.3803, -0.199659], [4.3803, 4.0977, 0.199659], [0.282568, 0.0, 1.996364], [2.543432, 2.826, 1.996364], [1.2717, 1.5543, 4.192387], [4.0977, 1.2717, 3.793069], [1.5543, 4.3803, 4.192387], [4.3803, 4.0977, 3.793069], [-0.282568, 0.0, 5.989092], [3.108568, 2.826, 5.989092], [0.0, 0.0, 0.0], [2.826, 2.826, 0.0], [0.0, 0.0, 3.992728], [2.826, 2.826, 3.992728], [2.826, 0.0, 1.996364], [0.0, 2.826, 1.996364], [2.826, 0.0, 5.989092], [0.0, 2.826, 5.989092]]}, "structure_after_relaxing_A": {"symbols": ["O", "O", "O", "O", "O", "O", "O", "O", "O", "O", "O", "O", "Ti", "Ti", "Ti", "Ti", "Ba", "Ba", "Ba", "Ba"], "cell": [[5.652, 0.0, 0.0], [0.0, 5.652, 0.0], [0.0, 0.0, 7.984561]], "positions": [[1.413077, 1.412992, 7.984521], [4.239077, 1.413008, 4e-05], [1.412923, 4.238992, 7.984521], [4.238923, 4.239008, 4e-05], [7.1e-05, -8e-06, 1.99614], [2.825929, 2.825992, 1.99614], [1.413077, 1.412992, 3.992321], [4.239077, 1.413008, 3.992241], [1.412923, 4.238992, 3.992321], [4.238923, 4.239008, 3.992241], [5.651929, 8e-06, 5.988421], [2.826071, 2.826008, 5.988421], [0.0, 0.0, 0.0], [2.826, 2.826, 0.0], [0.0, 0.0, 3.992281], [2.826, 2.826, 3.992281], [2.826014, -9e-06, 1.99614], [-1.4e-05, 2.825991, 1.99614], [2.825986, 9e-06, 5.988421], [1.4e-05, 2.826009, 5.988421]]}}, {"material": "KNbO₃", "is_an_ordered_model_of_an_alloy": false, "strains_along_the_cell_vectors_in_the_plane_percent": [0.0, 0.0], "principal_strains_in_the_plane_percent": [0.0, 0.0], "strain_along_the_growth_percent": 0.0, "mean_bonds_A": {"Nb–O": 1.998}, "mean_B_O_B_angles_degrees": {"in the plane": 180.0, "across the plane": 180.0}, "electronic_permittivity_r2scan": 5.73, "share_of_exact_exchange": 0.174, "orbitals_of_the_edges_r2scan": {"valence": {"O 2p": 1.0}, "conduction": {"Nb 4d": 1.0}}, "gap_eV": {"r²SCAN": 1.947, "HSE06": 2.828, "dielectric-dependent hybrid": 2.934, "that hybrid with spin–orbit coupling": 2.889}, "structure_before_relaxing_A": {"symbols": ["O", "O", "O", "O", "O", "O", "O", "O", "O", "O", "O", "O", "Nb", "Nb", "Nb", "Nb", "K", "K", "K", "K"], "cell": [[5.652, 0.0, 0.0], [0.0, 5.652, 0.0], [0.0, 0.0, 7.992]], "positions": [[1.2717, 1.5543, -0.199828], [4.0977, 1.2717, 0.199828], [1.5543, 4.3803, -0.199828], [4.3803, 4.0977, 0.199828], [0.28256, 0.0, 1.998], [2.54344, 2.826, 1.998], [1.2717, 1.5543, 4.195828], [4.0977, 1.2717, 3.796172], [1.5543, 4.3803, 4.195828], [4.3803, 4.0977, 3.796172], [-0.28256, 0.0, 5.994], [3.10856, 2.826, 5.994], [0.0, 0.0, 0.0], [2.826, 2.826, 0.0], [0.0, 0.0, 3.996], [2.826, 2.826, 3.996], [2.826, 0.0, 1.998], [0.0, 2.826, 1.998], [2.826, 0.0, 5.994], [0.0, 2.826, 5.994]]}, "structure_after_relaxing_A": {"symbols": ["O", "O", "O", "O", "O", "O", "O", "O", "O", "O", "O", "O", "Nb", "Nb", "Nb", "Nb", "K", "K", "K", "K"], "cell": [[5.652, 0.0, 0.0], [0.0, 5.652, 0.0], [0.0, 0.0, 7.992261]], "positions": [[1.413109, 1.412932, 7.992041], [4.239109, 1.413068, 0.00022], [1.412891, 4.238932, 7.992041], [4.238891, 4.239068, 0.00022], [-0.000508, -0.000347, 1.998065], [2.826508, 2.825653, 1.998065], [1.413109, 1.412932, 3.99635], [4.239109, 1.413068, 3.99591], [1.412891, 4.238932, 3.99635], [4.238891, 4.239068, 3.99591], [5.652508, 0.000347, 5.994196], [2.825492, 2.826347, 5.994196], [0.0, -0.0, 0.0], [2.826, 2.826, 0.0], [0.0, -0.0, 3.99613], [2.826, 2.826, 3.99613], [2.825328, -0.000307, 1.998065], [0.000672, 2.825693, 1.998065], [2.826672, 0.000307, 5.994196], [-0.000672, 2.826307, 5.994196]]}}], "superlattice": {"thicknesses_A": {"BaTiO₃": 22.0, "KNbO₃": 26.0}, "atoms_held": [1, 3, 6, 8, 11, 14, 17, 20, 23, 26, 29, 31, 34, 36, 39, 42, 45, 48, 51, 53, 56, 59, 63, 66, 70, 73, 76, 79, 82, 85, 89, 92, 95, 98, 102, 105, 108, 111, 115, 118], "structure_before_relaxing_A": {"symbols": ["O", "O", "O", "O", "O", "O", "O", "O", "O", "O", "O", "O", "O", "O", "O", "O", "O", "O", "O", "O", "O", "O", "O", "O", "O", "O", "O", "O", "O", "O", "O", "O", "O", "Ti", "Ti", "Ti", "Ti", "Ti", "Ti", "Ti", "Ti", "Ti", "Ti", "Ti", "Ba", "Ba", "Ba", "Ba", "Ba", "Ba", "Ba", "Ba", "Ba", "Ba", "Ba", "O", "O", "O", "O", "O", "O", "O", "O", "O", "O", "O", "O", "O", "O", "O", "O", "O", "O", "O", "O", "O", "O", "O", "O", "O", "O", "O", "O", "O", "O", "O", "O", "O", "O", "O", "O", "O", "O", "O", "Nb", "Nb", "Nb", "Nb", "Nb", "Nb", "Nb", "Nb", "Nb", "Nb", "Nb", "Nb", "Nb", "K", "K", "K", "K", "K", "K", "K", "K", "K", "K", "K", "K", "K"], "cell": [[5.652, 0.0, 0.0], [0.0, 5.652, 0.0], [0.0, 0.0, 47.932391]], "positions": [[1.413077, 1.412992, 47.932351], [1.413077, 1.412992, 7.984521], [1.413077, 1.412992, 15.969082], [4.239077, 1.413008, 7.984601], [4.239077, 1.413008, 15.969162], [1.412923, 4.238992, 47.932351], [1.412923, 4.238992, 7.984521], [1.412923, 4.238992, 15.969082], [4.238923, 4.239008, 7.984601], [4.238923, 4.239008, 15.969162], [7.1e-05, 5.651992, 1.99614], [7.1e-05, 5.651992, 9.980701], [7.1e-05, 5.651992, 17.965262], [2.825929, 2.825992, 1.99614], [2.825929, 2.825992, 9.980701], [2.825929, 2.825992, 17.965262], [1.413077, 1.412992, 3.992321], [1.413077, 1.412992, 11.976882], [1.413077, 1.412992, 19.961443], [4.239077, 1.413008, 3.992241], [4.239077, 1.413008, 11.976802], [4.239077, 1.413008, 19.961363], [1.412923, 4.238992, 3.992321], [1.412923, 4.238992, 11.976882], [1.412923, 4.238992, 19.961443], [4.238923, 4.239008, 3.992241], [4.238923, 4.239008, 11.976802], [4.238923, 4.239008, 19.961363], [5.651929, 8e-06, 5.988421], [5.651929, 8e-06, 13.972982], [2.826071, 2.826008, 5.988421], [2.826071, 2.826008, 13.972982], [2.826071, 2.826008, 21.957543], [-0.0, -0.0, -0.0], [-0.0, -0.0, 7.984561], [-0.0, -0.0, 15.969122], [2.826, 2.826, 7.984561], [2.826, 2.826, 15.969122], [-0.0, -0.0, 3.992281], [-0.0, -0.0, 11.976842], [-0.0, -0.0, 19.961403], [2.826, 2.826, 3.992281], [2.826, 2.826, 11.976842], [2.826, 2.826, 19.961403], [2.826014, 5.651991, 1.99614], [2.826014, 5.651991, 9.980701], [2.826014, 5.651991, 17.965262], [5.651986, 2.825991, 1.99614], [5.651986, 2.825991, 9.980701], [5.651986, 2.825991, 17.965262], [2.825986, 9e-06, 5.988421], [2.825986, 9e-06, 13.972982], [1.4e-05, 2.826009, 5.988421], [1.4e-05, 2.826009, 13.972982], [1.4e-05, 2.826009, 21.957543], [1.413109, 1.412932, 23.955388], [1.413109, 1.412932, 31.947649], [1.413109, 1.412932, 39.93991], [4.239109, 1.413068, 23.955828], [4.239109, 1.413068, 31.948089], [4.239109, 1.413068, 39.94035], [4.239109, 1.413068, 0.00022], [1.412891, 4.238932, 23.955388], [1.412891, 4.238932, 31.947649], [1.412891, 4.238932, 39.93991], [4.238891, 4.239068, 23.955828], [4.238891, 4.239068, 31.948089], [4.238891, 4.239068, 39.94035], [4.238891, 4.239068, 0.00022], [5.651492, 5.651653, 25.953673], [5.651492, 5.651653, 33.945934], [5.651492, 5.651653, 41.938195], [2.826508, 2.825653, 25.953673], [2.826508, 2.825653, 33.945934], [2.826508, 2.825653, 41.938195], [1.413109, 1.412932, 27.951958], [1.413109, 1.412932, 35.944219], [1.413109, 1.412932, 43.93648], [4.239109, 1.413068, 27.951518], [4.239109, 1.413068, 35.943779], [4.239109, 1.413068, 43.93604], [1.412891, 4.238932, 27.951958], [1.412891, 4.238932, 35.944219], [1.412891, 4.238932, 43.93648], [4.238891, 4.239068, 27.951518], [4.238891, 4.239068, 35.943779], [4.238891, 4.239068, 43.93604], [0.000508, 0.000347, 21.957543], [0.000508, 0.000347, 29.949804], [0.000508, 0.000347, 37.942065], [0.000508, 0.000347, 45.934326], [2.825492, 2.826347, 29.949804], [2.825492, 2.826347, 37.942065], [2.825492, 2.826347, 45.934326], [-0.0, -0.0, 23.955608], [-0.0, -0.0, 31.947869], [-0.0, -0.0, 39.94013], [2.826, 2.826, 23.955608], [2.826, 2.826, 31.947869], [2.826, 2.826, 39.94013], [2.826, 2.826, 0.0], [-0.0, -0.0, 27.951738], [-0.0, -0.0, 35.943999], [-0.0, -0.0, 43.93626], [2.826, 2.826, 27.951738], [2.826, 2.826, 35.943999], [2.826, 2.826, 43.93626], [2.825328, 5.651693, 25.953673], [2.825328, 5.651693, 33.945934], [2.825328, 5.651693, 41.938195], [0.000672, 2.825693, 25.953673], [0.000672, 2.825693, 33.945934], [0.000672, 2.825693, 41.938195], [2.826672, 0.000307, 21.957543], [2.826672, 0.000307, 29.949804], [2.826672, 0.000307, 37.942065], [2.826672, 0.000307, 45.934326], [5.651328, 2.826307, 29.949804], [5.651328, 2.826307, 37.942065], [5.651328, 2.826307, 45.934326]]}, "structure_after_relaxing_A": {"symbols": ["O", "O", "O", "O", "O", "O", "O", "O", "O", "O", "O", "O", "O", "O", "O", "O", "O", "O", "O", "O", "O", "O", "O", "O", "O", "O", "O", "O", "O", "O", "O", "O", "O", "Ti", "Ti", "Ti", "Ti", "Ti", "Ti", "Ti", "Ti", "Ti", "Ti", "Ti", "Ba", "Ba", "Ba", "Ba", "Ba", "Ba", "Ba", "Ba", "Ba", "Ba", "Ba", "O", "O", "O", "O", "O", "O", "O", "O", "O", "O", "O", "O", "O", "O", "O", "O", "O", "O", "O", "O", "O", "O", "O", "O", "O", "O", "O", "O", "O", "O", "O", "O", "O", "O", "O", "O", "O", "O", "O", "Nb", "Nb", "Nb", "Nb", "Nb", "Nb", "Nb", "Nb", "Nb", "Nb", "Nb", "Nb", "Nb", "K", "K", "K", "K", "K", "K", "K", "K", "K", "K", "K", "K", "K"], "cell": [[5.652, 0.0, 0.0], [0.0, 5.652, 0.0], [0.0, 0.0, 47.932391]], "positions": [[1.45166, 1.419505, 47.951387], [1.413077, 1.412992, 7.984521], [1.356129, 1.393458, 15.970344], [4.239077, 1.413008, 7.984601], [4.180607, 1.431871, 15.970967], [1.451506, 4.232479, 47.951387], [1.412923, 4.238992, 7.984521], [1.355975, 4.258526, 15.970344], [4.238923, 4.239008, 7.984601], [4.180453, 4.220145, 15.970967], [-0.006111, 5.651992, 2.009349], [7.1e-05, 5.651992, 9.980701], [0.000443, 5.651992, 17.969095], [2.827222, 2.825992, 2.002211], [2.825929, 2.825992, 9.980701], [2.82766, 2.825992, 17.970057], [1.358107, 1.393804, 3.999125], [1.413077, 1.412992, 11.976882], [1.465842, 1.448403, 19.959084], [4.181146, 1.435327, 4.001396], [4.239077, 1.413008, 11.976802], [4.311998, 1.399184, 19.954628], [1.357953, 4.25818, 3.999125], [1.412923, 4.238992, 11.976882], [1.465688, 4.203581, 19.959084], [4.180992, 4.216689, 4.001396], [4.238923, 4.239008, 11.976802], [4.311844, 4.252832, 19.954628], [5.637396, 8e-06, 6.004975], [5.651929, 8e-06, 13.972982], [2.809993, 2.826008, 5.99549], [2.826071, 2.826008, 13.972982], [2.83359, 2.826008, 21.999424], [-0.122259, 0.0, -0.04757], [0.0, 0.0, 7.984561], [0.100126, 0.0, 15.96872], [2.826, 2.826, 7.984561], [2.926239, 2.826, 15.966332], [0.104315, 0.0, 3.977397], [0.0, 0.0, 11.976842], [-0.121501, 0.0, 19.94582], [2.930418, 2.826, 4.01336], [2.826, 2.826, 11.976842], [2.709436, 2.826, 19.939745], [2.82667, 5.651991, 2.008403], [2.826014, 5.651991, 9.980701], [2.816886, 5.651991, 17.993357], [5.65348, 2.825991, 2.00708], [5.651986, 2.825991, 9.980701], [5.648299, 2.825991, 17.960838], [2.84283, 9e-06, 6.003579], [2.825986, 9e-06, 13.972982], [0.018161, 2.826009, 6.003559], [1.4e-05, 2.826009, 13.972982], [0.004918, 2.826009, 21.888271], [1.370351, 1.43011, 23.966165], [1.413109, 1.412932, 31.947649], [1.377375, 1.418172, 39.940912], [4.218258, 1.417631, 23.96496], [4.239109, 1.413068, 31.948089], [4.195708, 1.415386, 39.940188], [4.287601, 1.394232, 0.025702], [1.370133, 4.221754, 23.966165], [1.412891, 4.238932, 31.947649], [1.377157, 4.233692, 39.940912], [4.21804, 4.234505, 23.96496], [4.238891, 4.239068, 31.948089], [4.19549, 4.23675, 39.940188], [4.287383, 4.257904, 0.025702], [5.659236, 5.651653, 25.965939], [5.651492, 5.651653, 33.945934], [5.65184, 5.651653, 41.929502], [2.830522, 2.825653, 25.968299], [2.826508, 2.825653, 33.945934], [2.823791, 2.825653, 41.942227], [1.447534, 1.413158, 27.961775], [1.413109, 1.412932, 35.944219], [1.447884, 1.415386, 43.938299], [4.27338, 1.411816, 27.961354], [4.239109, 1.413068, 35.943779], [4.27104, 1.413282, 43.934194], [1.447316, 4.238706, 27.961775], [1.412891, 4.238932, 35.944219], [1.447666, 4.236478, 43.938299], [4.273162, 4.24032, 27.961354], [4.238891, 4.239068, 35.943779], [4.270822, 4.238854, 43.934194], [0.007607, 0.000347, 21.996773], [0.01352, 0.000347, 29.956258], [0.000508, 0.000347, 37.942065], [0.013959, 0.000347, 45.933827], [2.839815, 2.826347, 29.957374], [2.825492, 2.826347, 37.942065], [2.860231, 2.826347, 45.929911], [0.082911, 0.0, 23.960822], [0.0, 0.0, 31.947869], [0.11553, 0.0, 39.966424], [2.906142, 2.826, 23.957109], [2.826, 2.826, 31.947869], [2.936845, 2.826, 39.909657], [2.737102, 2.826, -0.079227], [-0.122153, 0.0, 27.960141], [0.0, 0.0, 35.943999], [-0.12221, 0.0, 43.986073], [2.703229, 2.826, 27.957506], [2.826, 2.826, 35.943999], [2.706312, 2.826, 43.881112], [2.816001, 5.651693, 25.966863], [2.825328, 5.651693, 33.945934], [2.8297, 5.651693, 41.935756], [-0.013889, 2.825693, 25.98307], [0.000672, 2.825693, 33.945934], [-0.00872, 2.825693, 41.934869], [2.829439, 0.000307, 21.899188], [2.798569, 0.000307, 29.965905], [2.826672, 0.000307, 37.942065], [2.769751, 0.000307, 45.937069], [5.624341, 2.826307, 29.966179], [5.651328, 2.826307, 37.942065], [5.606843, 2.826307, 45.938279]]}}, "run_times": ["r²SCAN relaxation of a strained layer in the DFT code, 4 runs (20 atoms): 16 to 40 s each on 16 vCPUs (AMD EPYC, Intel Xeon).", "r²SCAN bands and permittivity of a strained layer in the DFT code (20 atoms): 284 s on 16 vCPUs (AMD EPYC).", "r²SCAN, HSE06, dielectric-dependent hybrid and spin–orbit levels of a strained layer in the DFT code, 2 runs (20 atoms): 92 to 150 s each on 16 vCPUs (AMD EPYC).", "r²SCAN bands and permittivity of a strained layer in the DFT code (20 atoms): 78 s on 16 vCPUs (Intel Xeon).", "r²SCAN relaxation of the superlattice (120 atoms): 437 s on 16 vCPUs (Intel Xeon)."]}